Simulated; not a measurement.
{"formula": "HfTi2Pt4Sb4", "space_group": "I-42m", "property": "band gap", "method": {"name": "HSE06, without phonons or spin–orbit coupling, but for the values that name the coupling", "program": "dft", "known_error": "In our tests on nine compounds of Pd, Pt or Ir without moments, none an oxide, fluoride or chloride, HSE06 missed the measured gap by 0.3 eV on average, either way."}, "notes": ["HSE06's band edges were sought on its k-mesh, at points where the ground state's bands lie at or near their edges, and where its own levels pointed to a narrower gap. So a place that symmetry doesn't fix is usually taken from those bands, and is only rough.", "The change that spin–orbit coupling makes to the gap is from HSE06 made self-consistent with it.", "Coordinates of k are in the reciprocal axes of the conventional cell."], "values": {"band_gap_eV": 1.54, "gap_type": "indirect", "valence_top_at": "Γ", "conduction_bottom_at": "near k = (0.2, 0, 1)", "least_direct_gap_eV": 1.89, "least_direct_gap_at": "Γ", "band_gap_with_spin_orbit_eV": 1.36, "least_direct_gap_with_spin_orbit_eV": 1.76}, "structure": {"cell": {"a": 6.268, "c": 12.271}, "sites": [["Hf", "2a", 0, 0, 0], ["Ti", "4d", 0, 0.5, 0.25], ["Pt", "8i", 0.2362, 0.2362, 0.1336], ["Sb", "4c", 0, 0.5, 0], ["Sb", "4e", 0, 0, 0.2663]], "relaxed_in": "r²SCAN", "starting_structure": "a calculated one from the Open Quantum Materials Database"}, "ground_state": {"method": "r²SCAN", "program": "dft", "energy_above_hull_meV_per_atom": 8, "band_gap_eV": 1.03, "band_gap_with_spin_orbit_eV": 0.9, "magnetic_order": "none"}, "run_times": {"this_property": ["HSE06 single point with band energies, 2 runs (11 atoms): 18 s (16 k-points, bands at 2 k-points) and 71 s (75 k-points, bands at 4 k-points) on 16 vCPUs (AMD EPYC).", "HSE06+SOC single point with band energies (11 atoms, 16 k-points, bands at 2 k-points): 2.7 min on 16 vCPUs (AMD EPYC).", "Together these used 67 vCPU-minutes."]}}